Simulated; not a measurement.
{"formula": "C12H12Br2CuN2O3", "space_group": "P-1", "property": "magnetic ground state among collinear orders", "method": {"name": "r²SCAN+rVV10", "program": "dft", "known_error": "On insulators without a U in our tests, it told rightly whether a magnet has a net moment or is an antiferromagnet in 124 of 135, missed measured ordered moments by 0.4 μB on average, and gave an order to 9 of 22 that really have none. Its competing phases and elements may have used any of our builds. Put on one zero, their energies agreed within 0.13 meV per atom in nine of ten, but about one magnetic run in fifty ended in another state."}, "notes": ["The moments are spins alone, and a site's is that within a sphere whose radius is about 0.4 of its atom's shortest bond.", "A label such as N1 counts that element's sites, in the structure's order.", "Without a U, the gap in r²SCAN+rVV10 of a compound with moments on an open d shell can be several times too narrow."], "caution": "Some of these results are doubtful; see the notes after them.", "structure": {"cell": {"a": 7.018, "b": 7.454, "c": 13.125, "alpha": 99.62, "beta": 103.35, "gamma": 99.46}, "sites": [["N", "2i", 0.1295, 0.043, 0.352], ["N", "2i", 0.1783, 0.962, 0.9391], ["H", "2i", 0.0441, 0.7662, 0.3586], ["H", "2i", 0.0659, 0.6893, 0.9409], ["H", "2i", 0.1193, 0.5697, 0.7529], ["H", "2i", 0.2091, 0.4889, 0.3833], ["H", "2i", 0.2116, 0.3915, 0.7639], ["H", "2i", 0.2119, 0.3769, 0.9554], ["H", "2i", 0.3759, 0.3889, 0.3205], ["H", "2i", 0.4023, 0.3963, 0.5527], ["H", "2i", 0.4003, 0.1414, 0.6524], ["H", "2i", 0.4483, 0.351, 0.939], ["H", "2i", 0.4615, 0.0348, 0.2352], ["H", "2i", 0.4934, 0.2941, 0.1407], ["Cu", "2i", 0.0432, 0.9567, 0.7899], ["C", "2i", 0.1306, 0.902, 0.4038], ["C", "2i", 0.1612, 0.8196, 0.9887], ["C", "2i", 0.2257, 0.3588, 0.3353], ["C", "2i", 0.2307, 0.2157, 0.4032], ["C", "2i", 0.2329, 0.9328, 0.5107], ["C", "2i", 0.2605, 0.8426, 0.0956], ["C", "2i", 0.2932, 0.2738, 0.9243], ["C", "2i", 0.2929, 0.1292, 0.9914], ["C", "2i", 0.3304, 0.2545, 0.5116], ["C", "2i", 0.3304, 0.1122, 0.5669], ["C", "2i", 0.3808, 0.0144, 0.1518], ["C", "2i", 0.3973, 0.1598, 0.0987], ["O", "2i", 0.0762, 0.3005, 0.2397], ["O", "2i", 0.2081, 0.1968, 0.816], ["O", "2i", 0.2273, 0.5091, 0.7386], ["Br", "2i", 0.2271, 0.6371, 0.1621], ["Br", "2i", 0.2318, 0.7337, 0.5832]], "relaxed_in": "r²SCAN+rVV10", "starting_structure": "a measured one from the Crystallography Open Database"}, "values": {"magnetic_order": "antiferromagnetic", "kind_of_order_is_decided_in_this_method": true, "net_moment_μB_per_formula_unit": 0.0, "site_moments_μB": {"N1": [0.05, -0.05], "N2": [0.05, -0.05], "Cu": [0.64, -0.64], "O1": [0.08, -0.08], "O2": [0.07, -0.07]}, "list_of_orders": [{"order": "the ground state's order (spins opposed in all of the Cu–Cu pairs at 5.63 Å, none at 7.02 Å, none at 7.45 Å and all at 7.64 Å)", "energy_meV_per_magnetic_atom": -0.7}, {"order": "spins opposed in none of the Cu–Cu pairs at 5.63 Å, none at 7.02 Å, all at 7.45 Å and none at 7.64 Å", "energy_meV_per_magnetic_atom": -0.6}, {"order": "spins opposed in all of the Cu–Cu pairs at 5.63 Å, none at 7.02 Å, none at 7.45 Å and none at 7.64 Å", "energy_meV_per_magnetic_atom": -0.6}, {"order": "spins opposed in all of the Cu–Cu pairs at 5.63 Å, all at 7.02 Å, none at 7.45 Å and all at 7.64 Å", "energy_meV_per_magnetic_atom": -0.6}, {"order": "parallel spins", "energy_meV_per_magnetic_atom": 0}]}, "ground_state": {"method": "r²SCAN+rVV10", "program": "dft", "energy_above_hull_meV_per_atom": 309}, "notes_on_the_results": {"notes": ["By their coarse meshes of k-points, the list's energies can be several meV off.", "The lowest orders that were compared lie within 1 meV per magnetic atom of each other, so in this method the crystal would order only below about 10 K, if at all, unless other pairs of spins couple more strongly.", "Spins are opposed in all of the Cu–Cu pairs at 5.63 Å and in none at 7.02 Å. The spins form alternating (001) layers, 5.2 to 7.2 Å apart.", "This is the lowest state found from 17 collinear starts. The list's distances and energies, per Cu, are from rougher runs with fewer k-points, on the structure relaxed from parallel spins. With the full k-points, and relaxed only where that promised a gain, this state lies 0.6 meV per Cu below parallel spins. Relaxing this order promised next to no gain, so its structure is the one to which the parallel start relaxed. The list leaves out further states, from −0.5 up."]}}